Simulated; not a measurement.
{"formula": "Ni3IrSb8", "space_group": "P2/m", "property": "Bader charges", "method": {"name": "r²SCAN, with Bader's analysis of the density", "program": "our DFT code", "known_error": "In our tests on over 100 crystals, our DFT code's and VASP's mean charges of an element differed by 0.01 e in the median, and by about 0.3 e at most, in perchlorates, where our DFT code's match a calculation with all the electrons."}, "notes": ["Sites are numbered by element in the order of the structure's list, and are given only where an element's atoms differ by 0.05 e or more.", "A Bader charge is not an oxidation state: in a salt it's usually smaller, and in an alloy it also counts how the atoms share the space.", "Our own script averages the atoms' charges, and gives any maximum of the density on a bond between two like atoms of a non-metal or metalloid to those atoms.", "Electrons between the atoms, as in an electride, count as an atom's unless the density has a maximum there.", "The values leave out spin–orbit coupling."], "structure": {"cell": {"a": 5.267, "b": 3.866, "c": 12.719, "beta": 90.06}, "sites": [["Ni", "1a", 0, 0, 0], ["Ni", "2n", 0.4993, 0.5, 0.2465], ["Ir", "1c", 0, 0, 0.5], ["Sb", "2m", 0.2177, 0, 0.8211], ["Sb", "2m", 0.22, 0, 0.3148], ["Sb", "2n", 0.2821, 0.5, 0.0682], ["Sb", "2n", 0.2931, 0.5, 0.5724]], "relaxed_in": "r²SCAN", "starting_structure": "a calculated one, made by putting other elements into a structure from the Materials Project or the Crystallography Open Database and relaxing it with the learned potential PET-OMat"}, "values": {"mean_charges_e": {"Ni": -0.29, "Ir": -0.91, "Sb": 0.22}, "charges_of_unlike_sites_e": {"Sb1": 0.14, "Sb2": 0.26, "Sb3": 0.15, "Sb4": 0.35}, "mean_basin_volumes_Å3": {"Ni": 14.2, "Ir": 22.0, "Sb": 24.3}}, "ground_state": {"method": "r²SCAN", "program": "our DFT code", "energy_above_hull_meV_per_atom": 29, "magnetic_order": "none"}, "run_times": {"this_property": ["Our DFT code, r²SCAN single point with Bader charges (12 atoms, 336 k-points): 23 s on 16 vCPUs (AMD EPYC)."]}}